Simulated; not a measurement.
{"formula": "HgH4TeO6", "space_group": "Pna2_1", "property": "band gap under pressure", "method": {"name": "r²SCAN+rVV10, from cells of slightly less and more volume with the shape and atoms relaxed, at 0 K", "program": "dft", "known_error": "In our tests of r²SCAN on nine mostly stiff crystals without moments, the gap's dE/d ln V was on average 1.0 eV from the measured one and its dE/dP 7 meV per GPa, though a soft crystal's error per GPa can be many times that."}, "notes": ["Its molecules, chains or layers are only weakly bound to one another, so the modulus, and any slope per GPa, is rough.", "The slopes leave out spin–orbit coupling, which can change them.", "The remaining notes are on the crystal's structure and ground state.", "The gap in r²SCAN+rVV10 is typically 20 to 30% too narrow, by our tests."], "caution": "Some of these results are doubtful; see the notes after them.", "values": {"gap_slope_with_pressure_meV_per_GPa": 14.8, "gap_slope_with_log_volume_eV": -0.7, "least_direct_gap_slope_with_log_volume_eV": -0.56, "hydrostatic_bulk_modulus_GPa": 47.4}, "structure": {"cell": {"a": 10.469, "b": 6.089, "c": 7.958}, "sites": [["Hg", "4a", 0.0134, 0.1336, 0], ["H", "4a", 0.0892, 0.4992, 0.2769], ["H", "4a", 0.1436, 0.2833, 0.5721], ["H", "4a", 0.2105, 0.863, 0.7508], ["H", "4a", 0.24, 0.9212, 0.2824], ["Te", "4a", 0.1411, 0.6389, 0.9905], ["O", "4a", 0.0144, 0.8209, 0.0929], ["O", "4a", 0.0142, 0.4428, 0.906], ["O", "4a", 0.1249, 0.8045, 0.7844], ["O", "4a", 0.1549, 0.4574, 0.1894], ["O", "4a", 0.2211, 0.9629, 0.4005], ["O", "4a", 0.2317, 0.3418, 0.5787]], "relaxed_in": "r²SCAN+rVV10", "starting_structure": "a calculated one from the Materials Project"}, "ground_state": {"method": "r²SCAN+rVV10", "program": "dft", "energy_above_hull_meV_per_atom": 0, "band_gap_eV": 2.82, "band_gap_with_spin_orbit_eV": 2.81, "magnetic_order": "none"}, "notes_on_the_results": {"notes": ["With 2% less and more volume (steps of 0.02 in ln V), and the shape and atoms relaxed, the pressure changes by +1.02 and −0.88 GPa, which is a bulk modulus of 47.4 GPa. Each 1% of volume changes a by 0.39%, b by 0.10% and c by 0.51%.", "The r²SCAN+rVV10 gap changes by +16 meV when squeezed and by −12 meV when stretched, so dE/d ln V is −0.70 eV and dE/dP is 14.8 meV per GPa.", "The least direct gap changes by +13 meV when squeezed and by −9 meV when stretched, so its dE/d ln V is −0.56 eV and its dE/dP is 11.7 meV per GPa.", "A slope of under 1 eV in the volume is within the method's error, so even its sign is unsure.", "The remaining notes are on the crystal's structure and ground state.", "Learned potentials relaxed some other structures of this formula and put them higher, and DFT didn't calculate them, so one may still be lower."]}, "run_times": {"this_property": ["r²SCAN+rVV10 relaxation in a fixed cell, 6 runs (48 atoms, 72 k-points): from 23 s (1 step) to 98 s (8 steps) on 16 vCPUs, summing to 5.5 min.", "r²SCAN+rVV10 single point with band energies, 3 runs (48 atoms, 24 k-points, bands at 53 k-points): 30 to 41 s each on 16 vCPUs (AMD EPYC), summing to 1.8 min.", "Together these used 2.0 vCPU-hours."]}}